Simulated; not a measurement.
{"series": "Core levels of the products of the adsorption of the hydrogen halides on bare NiSi(010), in the setting Pnma, whose b is the shortest axis", "what_changes": "the halogen", "about": "These values are gathered from the members' own records, and the series may have further members that aren't given here. A pair of members is compared in the methods that have both. The methods disagree on it if two put it in opposite orders, each by more than any stated margin, and it's otherwise too close to tell if one is within that margin. Signs are counted likewise. A percentage is null where the mean size is within the margin. Agreement between methods doesn't show that they're right.", "quantities": [{"quantity": "shift of the named atom's line from the free molecule's, in eV", "methods_and_checks": ["Plane-wave PAW DFT in VASP 6.6.1, as the difference of total energies with and without a core hole, corrected on a surface for the hole's periodic images. Each functional takes the same structure, which r²SCAN+rVV10 in our DFT code relaxed, mostly from a learned potential's proposal. Each element's binding energies are tied to one measured line, so the functionals' agreement on their size shows little, and it's their changes between members that test them. The runs have a frozen core, and on our test molecules r²SCAN's 2p shifts of Al, Si, P and S were on average 6 to 7% larger than all-electron PySCF's, by up to 0.6 eV, and some metals' were off by as large a share or more. A small shift whose initial- and final-state parts nearly cancel can be off by a larger one. A member with unlike atoms of an element gives the sort that its note names. Unless the quantity names an element, that atom can be of another element from one member to the next, as the one that binds comes first. Outside metals each face has its own zero, its vacuum level, so a change of binding energy between faces includes that of their potentials, and spectra wouldn't show it as it stands. Members can differ in their site and coverage, and their own records have the known errors."], "members": [{"member": "HF", "note": "1s of F, bonded to Si of the surface; counted from free HF's F bonded to H; its sort is unchecked against measurements", "r²SCAN": -4.53, "RPBE": -4.77, "PBEsol": -4.51}, {"member": "HCl", "note": "2p3/2 of Cl, bonded to Si of the surface; counted from free HCl's Cl bonded to H; its sort is unchecked against measurements", "r²SCAN": -4.04, "RPBE": -4.21, "PBEsol": -4.01}, {"member": "HBr", "note": "3d5/2 of Br, bonded to Si of the surface; counted from free HBr's Br bonded to H; its sort is unchecked against measurements", "r²SCAN": -3.82, "RPBE": -3.96, "PBEsol": -3.79}, {"member": "HI", "note": "3d5/2 of I, bonded to Si of the surface; counted from free HI's I bonded to H; its sort is unchecked against measurements", "r²SCAN": -3.63, "RPBE": -3.76, "PBEsol": -3.58}], "agreement": {"margin": 0.1, "all methods": {"on_each_member's_sign": {"agree": 4, "disagree": 0}, "on_each_pair's_order": {"agree": 6, "disagree": 0}}, "RPBE against r²SCAN": {"on_each_member's_sign": {"agree": 4, "disagree": 0}, "on_each_pair's_order": {"agree": 6, "disagree": 0}, "mean_difference": -0.17, "mean_absolute_difference_as_percent_of_the_mean_size": 4.2, "mean_absolute_difference_in_changes_between_members_as_percent_of_their_mean_size": 12.3}, "PBEsol against r²SCAN": {"on_each_member's_sign": {"agree": 4, "disagree": 0}, "on_each_pair's_order": {"agree": 6, "disagree": 0}, "mean_difference": 0.0325, "mean_absolute_difference_as_percent_of_the_mean_size": 0.8, "mean_absolute_difference_in_changes_between_members_as_percent_of_their_mean_size": 3.1}}}, {"quantity": "shift from the substrate's own line, of a surface atom that the species has changed, in eV", "methods_and_checks": ["Plane-wave PAW DFT in VASP 6.6.1, as the difference of total energies with and without a core hole, corrected on a surface for the hole's periodic images. Each functional takes the same structure, which r²SCAN+rVV10 in our DFT code relaxed, mostly from a learned potential's proposal. Each element's binding energies are tied to one measured line, so the functionals' agreement on their size shows little, and it's their changes between members that test them. The runs have a frozen core, and on our test molecules r²SCAN's 2p shifts of Al, Si, P and S were on average 6 to 7% larger than all-electron PySCF's, by up to 0.6 eV, and some metals' were off by as large a share or more. A small shift whose initial- and final-state parts nearly cancel can be off by a larger one. A member with unlike atoms of an element gives the sort that its note names. Unless the quantity names an element, that atom can be of another element from one member to the next, as the one that binds comes first. Outside metals each face has its own zero, its vacuum level, so a change of binding energy between faces includes that of their potentials, and spectra wouldn't show it as it stands. Members can differ in their site and coverage, and their own records have the known errors."], "members": [{"member": "HF", "note": "2p3/2 of surface Si bonded to 4 Ni and Si, and to F of the species; its sort is unchecked against measurements", "r²SCAN": 0.49, "RPBE": 0.43, "PBEsol": 0.43}, {"member": "HCl", "note": "2p3/2 of surface Si bonded to 4 Ni and Si, and to Cl of the species; its sort is unchecked against measurements", "r²SCAN": 0.27, "RPBE": 0.22, "PBEsol": 0.23}, {"member": "HBr", "note": "2p3/2 of surface Si bonded to 4 Ni and Si, and to Br of the species; its sort is unchecked against measurements", "r²SCAN": 0.19, "RPBE": 0.14, "PBEsol": 0.17}, {"member": "HI", "note": "2p3/2 of surface Si bonded to 4 Ni and Si, and to I of the species; its sort is unchecked against measurements", "r²SCAN": 0.07, "RPBE": 0.03, "PBEsol": 0.06}], "agreement": {"margin": 0.1, "all methods": {"on_each_member's_sign": {"agree": 3, "disagree": 0, "too_close_to_tell": 1}, "on_each_pair's_order": {"agree": 5, "disagree": 0, "too_close_to_tell": 1}}, "RPBE against r²SCAN": {"on_each_member's_sign": {"agree": 3, "disagree": 0, "too_close_to_tell": 1}, "on_each_pair's_order": {"agree": 5, "disagree": 0, "too_close_to_tell": 1}, "mean_difference": -0.05, "mean_absolute_difference_as_percent_of_the_mean_size": 19.6, "mean_absolute_difference_in_changes_between_members_as_percent_of_their_mean_size": 4.5}, "PBEsol against r²SCAN": {"on_each_member's_sign": {"agree": 3, "disagree": 0, "too_close_to_tell": 1}, "on_each_pair's_order": {"agree": 5, "disagree": 0, "too_close_to_tell": 1}, "mean_difference": -0.0325, "mean_absolute_difference_as_percent_of_the_mean_size": 12.7, "mean_absolute_difference_in_changes_between_members_as_percent_of_their_mean_size": 12.7}}}]}